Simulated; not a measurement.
{"formula": "Ni2GeSi", "space_group": "P2_1/m", "property": "relaxed structure and formation energy", "method": {"name": "r²SCAN", "program": "dft", "known_error": "On alloys and other crystals with few anions or none in our tests, it missed measured formation enthalpies by 0.05 eV per atom and volumes by 1.5% on average. Its competing phases and elements may have used one too. Put on one zero, their energies agreed within 0.13 meV per atom in nine of ten, but about one magnetic run in fifty ended in another state."}, "notes": ["A learned potential took the relaxation's first steps, and DFT finished it. No distortion of lower symmetry was looked for, except any that an order of spins or orbitals brings, so the crystal may be unstable against one.", "The hull is built from a list of measured and predicted phases of these elements, in the same method. Most of those were relaxed by a learned potential and then loosely by DFT, which in a few left the potential's cell as it was.", "In our tests the cohesive energies of 22 transition metals missed by 0.4 eV per atom on average, and a compound carries its elements' errors in proportion.", "The states at the Fermi level are averaged over about 0.1 eV.", "A label such as Ni1 counts that element's sites, in the structure's order.", "The formation energy is relative to ferromagnetic fcc Ni, diamond Ge and diamond Si."], "structure": {"cell": {"a": 5.214, "b": 3.381, "c": 5.72, "beta": 90.08}, "sites": [["Ni", "2e", 0.001, 0.25, 0.2977], ["Ni", "2e", 0.5109, 0.25, 0.1806], ["Ge", "2e", 0.6874, 0.25, 0.588], ["Si", "2e", 0.1834, 0.25, 0.9211]], "relaxed_in": "r²SCAN", "before_relaxation": {"source": "an ordered model of a disordered alloy, made by putting other elements into a structure from the Materials Project or the Crystallography Open Database and relaxing it with the learned potential PET-OMat", "space_group": "P2_1/m", "cell": {"a": 5.321, "b": 3.353, "c": 5.786, "beta": 90.1}, "sites": [["Ni", "2e", 0.0014, 0.25, 0.2966], ["Ni", "2e", 0.5132, 0.25, 0.1793], ["Ge", "2e", 0.6889, 0.25, 0.5857], ["Si", "2e", 0.1831, 0.25, 0.9242]]}}, "values": {"formation_energy_eV_per_atom": -0.364, "energy_above_hull_meV_per_atom": 33, "cohesive_energy_eV_per_atom": 4.83, "band_gap_eV": 0.0, "states_at_fermi_level_per_eV_per_atom": 0.27, "unenhanced_sommerfeld_coefficient_mJ_per_K2_per_mol_of_atoms": 0.65, "density_g_per_cm3": 7.18, "volume_Å3_per_atom": 12.61, "magnetic_order": "none", "dimensions_of_bonding": 3, "is_polar": false, "nearest_neighbours_Å": {"Ni–Si": 2.26, "Ni–Ge": 2.33}, "neighbours": {"Ni1": "3 Si (2 at 2.31 and 1 at 2.36 Å), 3 Ge (1 at 2.33 and 2 at 2.43 Å) and 4 Ni (1 at 2.64, 1 at 2.74 and 2 at 2.87 Å)", "Ni2": "3 Si (1 at 2.26 and 2 at 2.40 Å), 3 Ge (2 at 2.38 and 1 at 2.50 Å) and 4 Ni (1 at 2.64, 2 at 2.67 and 1 at 2.74 Å)", "Ge": "6 Ni at 2.33 to 2.50 Å and 2 Ge at 2.77 Å", "Si": "6 Ni at 2.26 to 2.40 Å and 2 Si at 2.71 Å"}, "shortest_distances_of_other_pairs_Å": {"Ge–Si": 3.21}, "lowest_mixture_of_other_formulas": [{"formula": "Ni2Si", "space_group": "Pnma", "share_of_atoms": 0.75, "formation_energy_eV_per_atom": -0.529, "structure_is_from": "the Materials Project"}, {"formula": "Ge", "share_of_atoms": 0.25}], "energy_above_that_mixture_meV_per_atom": 33}, "notes_on_the_results": {"notes": ["Another structure of this formula, one from OQMD in space group Pmn2_1, lies 3 meV per atom above the crystal, which counts as a tie, and has nearly the same volume.", "No lower state came from starting with parallel spins."]}, "run_times": {"relaxation_and_ground_state": ["The learned potential PET-OMat, first guess at the structure, which DFT may not use (8 atoms): 7 s on 4 vCPUs (Intel Xeon).", "r²SCAN single point, 4 runs (8 atoms): from 9 s (320 k-points, light settings) to 14 s (320 k-points, spin-polarised, light settings) on 4 vCPUs (AMD EPYC), summing to 43 s.", "r²SCAN single point (8 atoms, 840 k-points): 8 s on 16 vCPUs (AMD EPYC).", "r²SCAN relaxation, 2 runs (8 atoms): 10 s (400 k-points, 8 steps) and 15 s (840 k-points, 5 steps) on 16 vCPUs (AMD EPYC).", "r²SCAN single point with band energies (8 atoms, 432 k-points, bands at 572 k-points): 9 s on 16 vCPUs (AMD EPYC).", "Together these used 15 vCPU-minutes."]}}